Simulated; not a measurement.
{"formula": "HfRhSi2", "space_group": "Cmcm", "property": "Bader charges", "method": {"name": "r²SCAN, with Bader's analysis of the density", "program": "our DFT code", "known_error": "In our tests on over 100 crystals, our DFT code's and VASP's mean charges of an element differed by 0.01 e in the median, and by about 0.3 e at most, in perchlorates, where our DFT code's match a calculation with all the electrons."}, "notes": ["Sites are numbered by element in the order of the structure's list, and are given only where an element's atoms differ by 0.05 e or more.", "A Bader charge is not an oxidation state: in a salt it's usually smaller, and in an alloy it also counts how the atoms share the space.", "Our own script averages the atoms' charges, and gives any maximum of the density on a bond between two like atoms of a non-metal or metalloid to those atoms.", "Electrons between the atoms, as in an electride, count as an atom's unless the density has a maximum there.", "The values leave out spin–orbit coupling."], "structure": {"cell": {"a": 3.598, "b": 17.993, "c": 3.871}, "sites": [["Hf", "4c", 0, 0.0836, 0.25], ["Rh", "4c", 0, 0.3338, 0.25], ["Si", "4c", 0, 0.4627, 0.25], ["Si", "4c", 0, 0.7457, 0.25]], "relaxed_in": "r²SCAN", "starting_structure": "a calculated one from the Alexandria database"}, "values": {"mean_charges_e": {"Hf": 1.65, "Rh": -1.65, "Si": 0.0}, "charges_of_unlike_sites_e": {"Si1": -0.8, "Si2": 0.8}, "mean_basin_volumes_Å3": {"Hf": 14.1, "Rh": 20.6, "Si": 14.0}}, "ground_state": {"method": "r²SCAN", "program": "our DFT code", "energy_above_hull_meV_per_atom": 101, "magnetic_order": "none"}, "run_times": {"this_property": ["Our DFT code, r²SCAN single point with Bader charges (8 atoms, 720 k-points): 50 s on 4 vCPUs (Intel Xeon)."]}}